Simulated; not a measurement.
{"formula": "V6WRu", "space_group": "Amm2", "property": "magnetic moments under pressure", "method": {"name": "r²SCAN, from cells of slightly less and more volume with the shape and atoms relaxed, at 0 K", "program": "dft", "known_error": "In our tests of r²SCAN on three strongly magnetic metals, the net moment's fall with pressure was within 12% of the measured one in two of them, but three times too small in YFe₂, and in 29 crystals whose d ln m/d ln V was 1 or more, another meta-GGA found no magnetic order in half, and typically differed by a factor of two in the rest."}, "notes": ["The values leave out spin–orbit coupling."], "caution": "The crystal's structure or ground state is in some doubt; see the notes after the results.", "values": {"log_moment_slope_with_log_volume": 23.0, "hydrostatic_bulk_modulus_GPa": 224}, "structure": {"cell": {"a": 4.265, "b": 6.019, "c": 8.422}, "sites": [["V", "2a", 0, 0, 0], ["V", "2b", 0.5, 0, 0.2423], ["V", "4d", 0, 0.2487, 0.2448], ["V", "4e", 0.5, 0.2469, 0.9949], ["W", "2a", 0, 0, 0.4919], ["Ru", "2b", 0.5, 0, 0.747]], "relaxed_in": "r²SCAN", "starting_structure": "a calculated one from the Alexandria database"}, "ground_state": {"method": "r²SCAN", "program": "dft", "energy_above_hull_meV_per_atom": 16, "magnetic_order": "ferromagnetic", "kind_of_order_is_decided_in_this_method": false}, "notes_on_the_results": {"notes": ["With 2% less and more volume (steps of 0.02 in ln V), and the shape and atoms relaxed, in the same magnetic order, the pressure changes by +4.66 and −4.28 GPa, which is a bulk modulus of 224 GPa. Each 1% of volume changes a by 0.33%, b by 0.31% and c by 0.36%.", "The integral of the spin density's size, which is 0.09 μB per atom, changes by −49.99% when squeezed and by +41.83% when stretched, so d ln m/d ln V is 22.95. The net moment changes by −0.295 and +0.237 μB per formula unit.", "The remaining notes are on the crystal's structure and ground state.", "The magnetic order is undecided, since the lowest states are too close to rank with confidence. DFT often gives a metal weak moments that the real one lacks, so this one's may not be real."]}, "run_times": {"this_property": ["r²SCAN relaxation in a fixed cell, 10 runs (8 atoms, 768 k-points, spin-polarised): from 36 s (3 steps) to 54 s (4 steps) on 16 vCPUs (AMD EPYC), summing to 7.2 min."]}}